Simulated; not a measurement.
{"formula": "CaMoO4", "space_group": "I4_1/amd", "property": "spin–orbit splittings at the band edges", "method": {"name": "r²SCAN with spin–orbit coupling", "program": "dft", "known_error": "In our tests on 11 semiconductors with no atom heavier than tellurium, r²SCAN's split-off energies were typically 5% under the measured ones (in Carrier and Wei, arXiv:cond-mat/0403409), while its gaps are usually too narrow, and its spin splittings have had only one test against measurement (Sakano et al., arXiv:1205.3005)."}, "notes": ["The bands, and so the gap, were made self-consistent with spin–orbit coupling, with no atom moved.", "The crystal has an inversion, which with time reversal keeps every level twofold, so no band's spins are split.", "The remaining notes are on the crystal's structure and ground state.", "In a wide-gap oxide of Ti, V, Nb, Ta, Mo or W, the gap in r²SCAN is typically 0 to 15% below the measured edge of absorption, by our tests."], "caution": "Some of these results are doubtful; see the notes after them.", "values": {"r²SCAN_gap_without_the_coupling_eV": 4.21, "r²SCAN_gap_with_the_coupling_eV": 4.2, "valence_top_at": "Γ", "conduction_bottom_at": "Γ", "valence_spin_splitting_meV": 0, "valence_spin_splitting_coefficient_α_eV_Å": 0, "conduction_spin_splitting_meV": 0, "conduction_spin_splitting_coefficient_α_eV_Å": 0}, "measured": ["Measured on CaMoO4 (tetragonal scheelite, I41/a): band gap 4.5 eV (single crystal, optical absorption).", "Measured on CaMoO4 (I41/a): band gap 4.76 eV (single crystal, optical absorption edge).", "Measured on CaMoO4 (I41/a): band gap 3.87 eV (powder, optical band gap)."], "structure": {"origin_choice": 2, "cell": {"a": 7.358, "c": 6.599}, "sites": [["Ca", "4a", 0, 0.75, 0.125], ["Mo", "4b", 0, 0.25, 0.375], ["O", "16h", 0, 0.0615, 0.2095]], "relaxed_in": "r²SCAN", "starting_structure": "a guess, made by putting other elements into another crystal's structure, and relaxing or resizing it with learned potentials"}, "ground_state": {"method": "r²SCAN", "program": "dft", "energy_above_hull_meV_per_atom": 43, "magnetic_order": "none"}, "notes_on_the_results": {"notes": ["Without the coupling, the valence edge at Γ has three levels within 66 meV. With it, the second pair of levels there lies 42 meV lower than the first, and the third 96 meV lower. The closest fit to one threefold level has a split-off energy of 61 meV. That doesn't count as a value, since without the coupling another level lies only 87 meV beyond them, and may be among those pairs.", "Without the coupling, the conduction edge isn't a threefold level that lies clear of the other bands, so it gets no split-off energy.", "The remaining notes are on the crystal's structure and ground state.", "The crystal lies 43 meV per atom above another structure of this formula, a measured one (COD 1570754) in space group I4_1/a."]}, "run_times": {"this_property": ["r²SCAN+SOC single point with band energies (12 atoms, 45 k-points, with a search for the band edges over many further k-points): 9 s on 16 vCPUs (AMD EPYC)."]}}